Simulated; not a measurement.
{"formula": "La8NiRh2C", "space_group": "P2/m", "property": "orbital make-up of the electronic states", "method": {"name": "r²SCAN, with Löwdin's projections of the states", "program": "our DFT code", "known_error": "In our tests on 61 crystals, our DFT code and VASP agreed within 0.05 eV on a centre and 1 point on a share nine times in ten, but another choice of orbitals often changes a share by 10 to 60% of itself, and typically moves a centre by 0.1 eV, or by 0.3 for an early metal's d and 0.7 for a metal's p."}, "notes": ["Our DFT code projects the states on free atoms' orbitals, made orthogonal by Löwdin's method, and our own script averages over energy, so counts and shares are approximate.", "A shell's centre is the mean energy of the middle 80% of its filled states, over all its element's atoms, and its marks are the means around their 10% and 90% points. Its count includes its share of the bonds, so a formally empty shell has one too.", "Energies are from the Fermi level, and states are counted down to −12 eV, or −17 for La 5d and C 2p. A shell may have gaps between its marks, so its centre is a mean and needn't be a level. Weight in a distant band can pull a mark far out, and the centre too.", "Densities of states are of both spins, and are converged to about 5%, except beside narrow peaks and in dips. Those at the Fermi level are averaged over about 0.1 eV, so beside a steep edge they take in its tail.", "The rest of the states lies in shells that aren't named, such as most elements' outer s, or in no orbital, as between the atoms. Most metals' empty p shells aren't projected on, so their neighbours' counts and shares take in part of that weight.", "The d shell of La is wide enough to take in part of the neighbours' states, so its weight in the filled states and at the Fermi level can be too high.", "The f shell of La is empty in the free atom, so its count is mixed in from other states, and its weight in the filled states and at the Fermi level depends much on the projection."], "structure": {"cell": {"a": 6.624, "b": 8.352, "c": 6.696, "beta": 91.41}, "sites": [["La", "2m", 0.2768, 0, 0.325], ["La", "2n", 0.2661, 0.5, 0.3051], ["La", "4o", 0.2136, 0.2704, 0.8332], ["Ni", "1a", 0, 0, 0], ["Rh", "2l", 0.5, 0.251, 0.5], ["C", "1b", 0, 0.5, 0]], "relaxed_in": "r²SCAN", "starting_structure": "a calculated one from the Alexandria database"}, "values": {"filled_shells": {"La 5d": {"electrons_per_atom": 2.1, "centre_eV": -1.69, "lower_mark_eV": -3.4, "upper_mark_eV": -0.2}, "La 4f": {"electrons_per_atom": 0.2, "centre_eV": -1.79, "lower_mark_eV": -3.1, "upper_mark_eV": -0.2}, "Ni 3d": {"electrons_per_atom": 8.8, "centre_eV": -2.3, "lower_mark_eV": -2.7, "upper_mark_eV": -2.0}, "Rh 4d": {"electrons_per_atom": 8.3, "centre_eV": -2.86, "lower_mark_eV": -3.3, "upper_mark_eV": -2.2}, "C 2p": {"electrons_per_atom": 3.1, "centre_eV": -1.83, "lower_mark_eV": -2.9, "upper_mark_eV": -0.7}}, "states_at_the_fermi_level_per_eV_per_atom": 1.1, "mean_states_per_eV_per_atom_in_ranges_from_the_fermi_level": {"−1.5 to 0 eV": 0.73, "−0.3 to 0 eV": 0.81, "0 to 0.3 eV": 1.24, "0 to 1.5 eV": 1.41}, "shares_at_the_fermi_level_percent": {"La 5d": 73, "La 4f": 6, "Rh 4d": 3, "Ni 3d": 3, "C 2p": 2, "the rest": 13}, "states_at_the_fermi_level_per_eV_per_atom_of_its_element": {"La 5d": 1.22, "La 4f": 0.11, "Ni 3d": 0.35, "Rh 4d": 0.18, "C 2p": 0.21}}, "ground_state": {"method": "r²SCAN", "program": "our DFT code", "energy_above_hull_meV_per_atom": 86, "magnetic_order": "none"}, "notes_on_the_results": {"notes": ["Within 1.5 eV of the Fermi level the density of states, per eV and atom and averaged over about 0.1 eV, is highest (1.84) at +1.35 eV. Within 1.5 eV of the Fermi level it is lowest (0.51) at −1.10 eV."]}, "run_times": {"this_property": ["Our DFT code, r²SCAN single point with density of states (12 atoms, 180 k-points, 800-point k-mesh for the density of states): 1.8 min on 16 vCPUs (Intel Xeon)."]}}